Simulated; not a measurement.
{"formula": "CsInTe2", "space_group": "C2/c", "property": "relaxed structure and ground state", "method": {"name": "PBEsol", "program": "VASP 6.6.1", "in_general": "The crystal is relaxed with density functional theory in VASP, a plane-wave PAW code, using PBEsol, a GGA functional, with spin. DFT starts from a learned potential's guess (PET-MAD or PET-OMat) where that lies near the starting structure, and from the starting structure too where the guess goes far. A few collinear magnetic orders are tried wherever a moment survives, and the relaxation keeps the starting symmetry unless such an order lowers it. All this is at 0 K, for perfectly ordered crystals, without zero-point energy, spin–orbit coupling, a Hubbard U or long-range dispersion forces. VASP gives the energies, forces and stresses, and our own optimiser moves the atoms and the cell, with the stress corrected for the finite cutoff.", "caveats": ["Spin–orbit coupling, which is left out, may narrow this gap. In our tests on 257 tellurides, pooled over methods from PBE and r²SCAN to hybrids and G₀W₀, it took 0.2 eV off the gap in the median, and up to 0.6."]}, "structure": {"cell": {"a": 12.346, "b": 12.347, "c": 18.066, "beta": 101.09}, "sites": [["Cs", "8f", 0.0344, 0.1919, 0.3984], ["Cs", "8f", 0.2173, 0.4367, 0.1145], ["In", "8f", 0.0982, 0.1771, 0.6631], ["In", "8f", 0.1506, 0.4279, 0.8312], ["Te", "4e", 0, 0.4271, 0.25], ["Te", "4e", 0, 0.9658, 0.25], ["Te", "8f", 0.0657, 0.295, 0.931], ["Te", "8f", 0.1915, 0.0433, 0.5669], ["Te", "8f", 0.2331, 0.1947, 0.2575]], "relaxed_in": "PBEsol", "starting_structure": "a measured one from the Crystallography Open Database", "before_relaxation": {"space_group": "C2/c", "cell": {"a": 12.355, "b": 12.362, "c": 18.105, "beta": 99.89}, "sites": [["Cs", "8f", 0.0361, 0.1874, 0.3966], ["Cs", "8f", 0.2154, 0.4372, 0.1108], ["In", "8f", 0.1031, 0.1877, 0.6654], ["In", "8f", 0.1458, 0.4369, 0.8336], ["Te", "4e", 0, 0.4222, 0.25], ["Te", "4e", 0, 0.9527, 0.25], ["Te", "8f", 0.0461, 0.3127, 0.9304], ["Te", "8f", 0.2049, 0.0614, 0.5698], ["Te", "8f", 0.235, 0.1878, 0.2507]]}}, "values": {"volume_Å3_per_atom": 42.23, "density_g_per_cm3": 4.94, "formation_energy_eV_per_atom": -0.707, "band_gap_eV": 1.42, "least_direct_gap_eV": 1.42, "magnetic_order": "none"}, "measured": ["Measured at an unlisted temperature: a = 12.355 Å, b = 12.362 Å, c = 18.105 Å and β = 99.89° (Lin et al., Inorganic Chemistry, 2013; COD 4336326). The relaxed volume is 0.8% smaller. In the measured cell, the relaxed fractional coordinates put the farthest atom 0.33 Å from its measured place."], "notes_on_the_results": {"notes": ["Relaxed CsInTe₂: space group C2/c, 32 atoms in the primitive cell, 42.23 Å³ per atom, 4.94 g/cm³", "Neighbours: Cs1 has 8 Te (7 at 3.76 to 4.16 and 1 at 4.66 Å) and 2 Cs at 4.31 and 4.43 Å. Cs2 has 7 Te at 3.87 to 4.11 Å [1 more Te at 4.77 Å]. In1 and In2 have 4 Te at 2.78 to 2.80 Å [InTe₄ tetrahedron, angles 100 to 116°]. Te1, Te2 and Te5 have 2 In at 2.78 to 2.79 Å (100 to 102° apart) and 4 Cs at 3.84 to 3.97 Å. Te3 has 2 In at 2.79 Å (103° apart) and 3 Cs (1 at 3.76, 1 at 3.90 and 1 at 4.11 Å). Te4 has 2 In at 2.80 Å (102° apart) and 4 Cs (3 at 3.76 to 4.16 and 1 at 4.66 Å).", "Formation energy: −0.707 eV per atom, from bcc Cs (space group Im-3m), tetragonal In (space group I4/mmm) and trigonal Te (space group P3_121).", "Magnetism: no moments survive from a start with parallel spins.", "Band gap (PBEsol): 1.42 eV, direct, at Γ. Spin–orbit coupling, which is left out, may narrow this gap. In our tests on 257 tellurides, pooled over methods from PBE and r²SCAN to hybrids and G₀W₀, it took 0.2 eV off the gap in the median, and up to 0.6."]}, "run_times": {"this_calculation": ["The learned potential PET-MAD, first guess at the structure, which DFT may not use (32 atoms): 13 s on 4 vCPUs (AMD EPYC).", "VASP, PBEsol single point (32 atoms, 4 k-points, spin-polarised, light settings): 3.7 min on 32 vCPUs (AMD EPYC).", "The learned potential PET-OMat, finite-difference Hessian to precondition DFT's relaxation, 2 runs (32 atoms): 11 s each on 4 vCPUs (Intel Xeon).", "VASP, PBEsol relaxation, 2 runs (32 atoms): 29 min (18 k-points, 4 steps) and 38 min (4 k-points, 12 steps) on 32 vCPUs (AMD EPYC).", "VASP, PBEsol single point with band energies (32 atoms, 9 k-points, bands at 49 k-points): 29 min on 32 vCPUs (AMD EPYC).", "Together these used 53 vCPU-hours."]}}